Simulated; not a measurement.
{"formula": "NdNpO2I2", "space_group": "P4mm", "property": "magnetic ground state among collinear orders", "method": {"name": "r²SCAN+rVV10", "program": "our DFT code", "known_error": "On compounds of Ce, Yb and the actinides in our tests, it told rightly whether a magnet has a net moment or is an antiferromagnet in 29 of 41, and gave moments to 30 of 43 that have no magnetic order."}, "notes": ["The moments are spins alone, and a site's is that within a sphere whose radius is about 0.4 of its atom's shortest bond.", "Nd is calculated as trivalent, with its 4f electrons held in the core, so their moment and levels are left out. Its PAW file is pslibrary's, regenerated with an added f projector that was set by agreement with VASP.", "A partly filled 5f shell has several states in r²SCAN, and a calculation can end in one that is up to 0.1 eV per atom above the lowest, with another gap and another ranking of the magnetic orders.", "The moments on neptunium are the spins alone, without the orbital moment, which opposes the spin and is usually as large or larger. The real moments on neptunium, and their order, may be quite different, or they may vanish.", "r²SCAN puts the filled 5f levels of neptunium too high and the empty ones too low, so the real gap may be much wider than r²SCAN's, as it was by 1.5 to 2 eV in our tests of three dioxides."], "caution": "Some of these results are doubtful; see the notes after them.", "structure": {"cell": {"a": 4.05, "c": 9.172}, "sites": [["Nd", "1a", 0, 0, 0], ["Np", "1b", 0.5, 0.5, 0.2597], ["O", "2c", 0.5, 0, 0.1283], ["I", "1a", 0, 0, 0.4563], ["I", "1b", 0.5, 0.5, 0.796]], "relaxed_in": "r²SCAN+rVV10", "starting_structure": "a calculated one from the Open Quantum Materials Database"}, "values": {"magnetic_order_without_4f_moments": "antiferromagnetic", "kind_of_order_is_decided_in_this_method": true, "net_moment_without_4f_moments_μB_per_formula_unit": 0.0, "site_moments_without_4f_moments_μB": {"Np": [3.34, -3.34]}, "list_of_orders_from_another_structure_or_filling": [{"order": "spins opposed in all of the Np–Np pairs at 4.05 Å and all at 9.17 Å", "energy_meV_per_magnetic_atom": -5.8}, {"order": "the ground state's order (spins opposed in all of the Np–Np pairs at 4.05 Å and none at 9.17 Å)", "energy_meV_per_magnetic_atom": -4.5}, {"order": "parallel spins", "energy_meV_per_magnetic_atom": 0}, {"order": "spins opposed in none of the Np–Np pairs at 4.05 Å and all at 9.17 Å", "energy_meV_per_magnetic_atom": 0.1}]}, "ground_state": {"method": "r²SCAN+rVV10", "program": "our DFT code", "energy_above_hull_meV_per_atom": 27}, "notes_on_the_results": {"notes": ["By their coarse meshes of k-points, the list's energies can be several meV off.", "The runs in the list of orders had another structure, spin state or filling of the orbitals than the ground state, so their energies don't measure the coupling of its spins.", "Spins are opposed in all of the Np–Np pairs at 4.05 Å and in none at 5.73 Å. The spins form alternating (110) layers, 2.9 Å apart.", "This is the lowest state found from 15 collinear starts. The list's distances and energies, per Np, are from rougher runs with fewer k-points, on one structure close to the final one. With the two compared states relaxed and with the full k-points, this state lies 5.9 meV per Np below parallel spins. The order that is lowest in the list ends 0.1 meV per Np above this one. The list leaves out further states, from +2.2 up.", "Parallel spins gain 396 meV per Np on leaving the crystal's symmetry, under which the electrons share a degenerate level's orbitals equally. That comes from filling some of those orbitals rather than others, together with the distortion, and mostly from the filling if the atoms hardly move. The comparison of the orders allows for it.", "Spin–orbit coupling, which the search of orders leaves out, splits an f shell's levels by itself, so the real crystal may gain nothing by distorting.", "Its bands and formation energy have no values with spin–orbit coupling, since VASP, which has to add it for this crystal, doesn't find our DFT code's gap, or its lack of one."]}}